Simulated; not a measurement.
{"formula": "VPt2", "space_group": "Immm", "property": "relaxed structure and ground state", "method": {"name": "revPBE+D3", "program": "dft", "in_general": "The crystal is relaxed with density functional theory in a plane-wave PAW code, using revPBE+D3, with spin. That is revPBE, a GGA functional, with the D3(BJ) correction for dispersion forces. DFT starts from a learned potential's guess (PET-MAD or PET-OMat) where that lies near the starting structure, and from the starting structure too where the guess goes far. A few collinear magnetic orders are tried wherever a moment survives, and the relaxation keeps the starting symmetry unless such an order lowers it. All this is at 0 K, for perfectly ordered crystals, without zero-point energy, spin–orbit coupling or a Hubbard U."}, "structure": {"cell": {"a": 2.697, "b": 3.764, "c": 8.258}, "sites": [["V", "2a", 0, 0, 0], ["Pt", "4i", 0, 0, 0.339]], "relaxed_in": "revPBE+D3", "starting_structure": "a measured one from the Crystallography Open Database", "before_relaxation": {"space_group": "Immm", "cell": {"a": 2.73, "b": 3.8, "c": 8.323}, "sites": [["V", "2a", 0, 0, 0], ["Pt", "4i", 0, 0, 0.341]]}}, "values": {"volume_Å3_per_atom": 13.97, "density_g_per_cm3": 17.47, "formation_energy_eV_per_atom": -0.563, "band_gap_eV": 0.0, "magnetic_order": "none"}, "measured": ["Measured at an unlisted temperature: a = 2.730 Å, b = 3.800 Å and c = 8.323 Å (Giessen and Grant, Journal of the Less-Common Metals 8, 114, 1965; COD 1538092). The relaxed volume is 2.9% smaller. In the measured cell, the relaxed fractional coordinates put every atom within 0.02 Å of its measured place."], "notes_on_the_results": {"notes": ["Relaxed VPt₂: space group Immm, 3 atoms in the primitive cell, 13.97 Å³ per atom, 17.47 g/cm³", "Neighbours: V has 10 Pt (8 at 2.67 and 2 at 2.80 Å) and 2 V at 2.70 Å [cuboctahedron]. Pt has 7 Pt (1 at 2.66, 2 at 2.70 and 4 at 2.74 Å) and 5 V (4 at 2.67 and 1 at 2.80 Å) [cuboctahedron].", "Formation energy: −0.563 eV per atom, from bcc V (space group Im-3m) and fcc Pt (space group Fm-3m).", "Magnetism: no moments. No lower state came from starting with parallel or opposed spins.", "Band gap (revPBE+D3): none, so it is a metal. The density of states at the Fermi level, averaged over about 0.1 eV, is 0.67 per eV per atom."]}, "run_times": {"this_calculation": ["revPBE+D3 single point, 11 runs: from 5 s (3 atoms, 960 k-points, light settings) to 14 s (6 atoms, 480 k-points, spin-polarised, light settings) on 4 vCPUs (Intel Xeon), summing to 92 s.", "revPBE+D3 relaxation (3 atoms, 960 k-points, 6 steps): 12 s on 4 vCPUs (Intel Xeon).", "revPBE+D3 relaxation (3 atoms, 5,488 k-points, 6 steps): 16 s on 16 vCPUs (Intel Xeon).", "revPBE+D3 single point with band energies (3 atoms, 1,125 k-points, bands at 711 k-points): 10 s on 4 vCPUs (Intel Xeon).", "s-dftd3, D3 dispersion energies at several volumes (3 atoms): 2 s on 4 vCPUs (AMD EPYC).", "Together these used 12 vCPU-minutes."]}}